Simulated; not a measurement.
{"formula": "Sr2CoN2", "space_group": "I4/mmm", "property": "dielectric response", "method": {"name": "r²SCAN finite displacements for the vibrations and the Born charges, by forces and Berry phases, and HSE06 perturbation theory for the electronic permittivity, at 0 K, in its magnetic order and averaged over that order's domains", "program": "dft", "known_error": "In our tests of this method on magnetic insulators in which HSE06 gave a value, most of them with a U, the electronic permittivity was typically 5% from the measured one (12 crystals, whose mean errors reached 10%), and the static one typically 7% (15, many measured at room temperature, whose mean errors reached 21%)."}, "notes": ["Perturbation theory here doesn't take r²SCAN with spin, so the electronic permittivity is HSE06's, on the same structure.", "The indices and the reflectance, at normal incidence, hold well below the gap and above the vibrations, and the polarisability is by Clausius and Mossotti's relation. A single permittivity is a mean over directions, and the single index and the reflectance follow from the mean electronic permittivity. The principal indices are listed lowest first, and the birefringence is their spread.", "Tensors have x along a and y in the plane of a and b, and a Born tensor is that of the atom at its site's listed position, with a row for each direction of the field.", "The listed frequencies are harmonic, at Γ and transverse, with each degenerate set given once. Stability away from Γ wasn't calculated.", "The remaining notes are on the crystal's structure and ground state.", "r²SCAN can choose the wrong magnetic order, or give one to a crystal that really has none."], "caution": "Some of these results are doubtful; see the notes after them.", "structure": {"cell": {"a": 3.829, "c": 12.648}, "sites": [["Sr", "4e", 0, 0, 0.3484], ["Co", "2a", 0, 0, 0], ["N", "4e", 0, 0, 0.1402]], "relaxed_in": "r²SCAN", "starting_structure": "a calculated one from the Materials Project"}, "values": {"static_permittivity": 15.2, "electronic_permittivity": 5.73, "ionic_permittivity": 9.5, "refractive_index": 2.39, "principal_refractive_indices": [2.316, 2.316, 2.545], "birefringence": 0.229, "reflectance_below_the_gap": 0.169, "electronic_polarisability_Å3_per_formula_unit": 13.6, "static_permittivity_tensor": [[15.3, 0, 0], [0, 15.3, 0], [0, 0, 15.2]], "electronic_permittivity_tensor": [[5.36, 0, 0], [0, 5.36, 0], [0, 0, 6.48]], "born_charges_e": [{"site": "Sr", "mean": 2.6, "tensor": [[2.61, 0, 0], [0, 2.61, 0], [0, 0, 2.58]]}, {"site": "Co", "mean": 0.18, "tensor": [[-1.03, 0, 0], [0, -1.03, 0], [0, 0, 2.61]]}, {"site": "N", "mean": -2.69, "tensor": [[-2.1, 0, 0], [0, -2.1, 0], [0, 0, -3.89]]}], "infrared_active_frequencies_cm-1": [159, 188, 255, 707], "permittivity_that_each_adds": [3.65, 2.2, 2.95, 0.7], "other_optical_frequencies_cm-1": [113, 170, 230, 735], "highest_polar_longitudinal_frequency_cm-1": 820}, "ground_state": {"method": "r²SCAN", "program": "dft", "energy_above_hull_meV_per_atom": 0, "magnetic_order": "antiferromagnetic"}, "notes_on_the_results": {"notes": ["Of the 9.50 that the ions add to the mean permittivity, 3.65 comes from the vibration at 159 cm⁻¹ (kinetic energy 64% Co and 31% Sr), 2.95 from that at 255 cm⁻¹ (84% N and 14% Co) and 2.20 from that at 188 cm⁻¹ (46% Co, 33% Sr and 21% N). The polar vibrations' mean frequency, weighted by what each adds and taken over inverse squares, is 194 cm⁻¹.", "The lowest optical vibration's kinetic energy is 95% Sr, and the highest one's 100% N.", "Where the gap without exact exchange is narrow or closed, as it is here, HSE06's electronic permittivity can be far off.", "Whether it has a gap depends on its magnetic state, since it is a metal in at least one other that was tried.", "The structure's symmetry forbids piezoelectricity.", "For comparison, the crystal was relaxed again and calculated wholly in PBEsol, with a U of 3.32 eV on Co. Its volume there is 2.5% smaller. Its gap on the k-mesh is then 1.26 eV. That gives a mean electronic permittivity of 7.51 and a static one of 17.6, with the lowest vibration at 111 cm⁻¹. That relaxation, and any run in PBEsol with phonons or Berry phases, count in this record's times, but not in its values.", "The remaining notes are on the crystal's structure and ground state.", "Without a U, the gap in r²SCAN of a compound with moments on an open d shell can be several times too narrow."]}, "run_times": {"this_property": ["r²SCAN finite-difference Γ-point phonons with their ground state (10 atoms, 225 k-points, spin-polarised): 2.3 min on 16 vCPUs (AMD EPYC).", "r²SCAN single point with Berry-phase polarisation, 11 runs (10 atoms, 500 k-points, spin-polarised): 14 to 68 s each on 16 vCPUs (AMD EPYC), summing to 8.0 min.", "HSE06 single point (10 atoms, 60 k-points, spin-polarised): 22 s on 16 vCPUs (AMD EPYC).", "HSE06 DFPT permittivity and Born charges with their ground state (10 atoms, 60 k-points, further k-points of its own for the field's response, spin-polarised): 3.0 min on 32 vCPUs (AMD EPYC).", "PBEsol+U single point, 5 runs (10 atoms, spin-polarised): from 6 s (60 k-points) to 16 s (225 k-points) on 4 vCPUs (AMD EPYC), summing to 44 s.", "PBEsol+U search for the lowest filling of the orbitals, 2 runs (10 atoms, 16 k-points, spin-polarised, light settings): 3 to 10 s each on 4 vCPUs (AMD EPYC).", "PBEsol+U relaxation (10 atoms, 60 k-points, spin-polarised, 5 steps): 16 s on 4 vCPUs (AMD EPYC).", "PBEsol+U single point with band energies (10 atoms, 225 k-points, bands at 87 k-points, spin-polarised): 12 s on 16 vCPUs (AMD EPYC).", "PBEsol+U single point with band energies (10 atoms, 225 k-points, bands at 5 k-points, spin-polarised): 14 s on 4 vCPUs (AMD EPYC).", "PBEsol+U DFPT Γ-point phonons, permittivity and Born charges with their ground state (10 atoms, 135 k-points, 240-point k-mesh for the field's response in a reduced basis, 1,440-point k-mesh for the sum of the electric susceptibility, spin-polarised): 6.8 min on 16 vCPUs (AMD EPYC).", "Together these used 6.4 vCPU-hours."]}}